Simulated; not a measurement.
{"formula": "Ca2Rh3As2", "space_group": "C2/m", "property": "Bader charges", "method": {"name": "r²SCAN, with Bader's analysis of the density", "program": "our DFT code", "known_error": "In our tests on over 100 crystals, our DFT code's and VASP's mean charges of an element differed by 0.01 e in the median, and by about 0.3 e at most, in perchlorates, where our DFT code's match a calculation with all the electrons."}, "notes": ["A Bader charge is not an oxidation state: in a salt it's usually smaller, and in an alloy it also counts how the atoms share the space.", "Our own script averages the atoms' charges, and gives any maximum of the density on a bond between two like atoms of a non-metal or metalloid to those atoms.", "Electrons between the atoms, as in an electride, count as an atom's unless the density has a maximum there."], "structure": {"cell": {"a": 10.588, "b": 3.8, "c": 7.084, "beta": 114.13}, "sites": [["Ca", "4i", 0.3751, 0, 0.2345], ["Rh", "2a", 0, 0, 0], ["Rh", "4i", 0.1396, 0, 0.4324], ["As", "4i", 0.3492, 0, 0.7742]], "relaxed_in": "r²SCAN", "starting_structure": "a calculated one from the Alexandria database"}, "values": {"mean_charges_e": {"Ca": 1.38, "Rh": -0.58, "As": -0.5}, "mean_basin_volumes_Å3": {"Ca": 13.4, "Rh": 21.0, "As": 20.1}}, "ground_state": {"method": "r²SCAN", "program": "our DFT code", "energy_above_hull_meV_per_atom": 102, "magnetic_order": "none"}, "run_times": {"this_property": ["Our DFT code, r²SCAN single point with Bader charges (7 atoms, 756 k-points): 11 s on 16 vCPUs (Intel Xeon)."]}}